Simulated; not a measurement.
{"formula": "BaCa2Ag2In2", "space_group": "R-3m", "property": "plasma frequency and Fermi velocity", "method": {"name": "r²SCAN", "program": "The DFT code and BoltzTraP2 26.3.1", "known_error": "In our tests on 28 metals, its plasma frequencies missed the measured ones by 13% in the median and were mostly too high, most of all in the magnets Fe and FeSn, at 1.7 and 2.6 times the measured."}, "notes": ["BoltzTraP2 interpolated the bands from 256 irreducible k-points. The sums over the Fermi surface are at 300 K, without spin–orbit coupling. The plasma frequency is Drude's, unscreened. All electrons are taken to have one mean free path λ, which isn't calculated. Correlations that make electrons heavier are left out."], "values": {"plasma_frequency_eV": 3.37, "rms_fermi_velocity_1e5_m_per_s": 3.68, "resistivity_times_mean_free_path_1e-16_ohm_m2": 21.4, "lowest_plasma_frequency_eV": 0.97, "highest_plasma_frequency_eV": 4.07, "resistivity_times_mean_free_path_along_best_axis_1e-16_ohm_m2": 15.4, "resistivity_times_mean_free_path_along_worst_axis_1e-16_ohm_m2": 97.8}, "structure": {"cell": {"a": 4.891, "c": 31.678}, "sites": [["Ba", "3a", 0, 0, 0], ["Ca", "6c", 0, 0, 0.1288], ["Ag", "6c", 0, 0, 0.4119], ["In", "6c", 0, 0, 0.2518]], "relaxed_in": "r²SCAN", "starting_structure": "a calculated one from the Alexandria database"}, "ground_state": {"method": "r²SCAN", "program": "dft", "energy_above_hull_meV_per_atom": 78, "magnetic_order": "none"}, "notes_on_the_results": {"notes": ["The plasma frequency is 4.07 eV in the ab plane and 0.97 along c, with a root mean square of 3.37. On their own k-mesh, these sums have 1.00 states per eV and atom at the Fermi level.", "The resistivity times λ is 15.4 × 10⁻¹⁶ Ω m² in the ab plane and 97.8 along c, with a harmonic mean of 21.4."]}, "run_times": {"this_property": ["r²SCAN single point with band energies (7 atoms, 256 k-points, bands at 49 k-points): 27 s on 4 vCPUs (Intel Xeon).", "r²SCAN single point with band energies, 4 runs (7 atoms, 256 k-points): from 11 s (bands at 320 k-points) to 33 s (bands at 132 k-points) on 16 vCPUs (Intel Xeon), summing to 75 s.", "BoltzTraP2, band interpolation and Boltzmann transport, 3 runs (7 atoms, 6 bands): from 5 s (49 irreducible k-points) to 5 s (256 irreducible k-points) on 4 vCPUs (AMD EPYC), summing to 15 s.", "Together these used 23 vCPU-minutes."]}}